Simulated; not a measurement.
{"formula": "Nb4Pt", "space_group": "C2/m", "property": "Bader charges", "method": {"name": "r²SCAN, with Bader's analysis of the density", "program": "our DFT code", "known_error": "In our tests on over 100 crystals, our DFT code's and VASP's mean charges of an element differed by 0.01 e in the median, and by about 0.3 e at most, in perchlorates, where our DFT code's match a calculation with all the electrons."}, "notes": ["Sites are numbered by element in the order of the structure's list, and are given only where an element's atoms differ by 0.05 e or more.", "A Bader charge is not an oxidation state: in a salt it's usually smaller, and in an alloy it also counts how the atoms share the space.", "Our own script averages the atoms' charges, and gives any maximum of the density on a bond between two like atoms of a non-metal or metalloid to those atoms.", "Electrons between the atoms, as in an electride, count as an atom's unless the density has a maximum there.", "The values leave out spin–orbit coupling."], "structure": {"cell": {"a": 13.403, "b": 4.663, "c": 2.778, "beta": 96.86}, "sites": [["Nb", "4i", 0.2033, 0, 0.812], ["Nb", "4i", 0.4024, 0, 0.5744], ["Pt", "2a", 0, 0, 0]], "relaxed_in": "r²SCAN", "starting_structure": "a calculated one from the Alexandria database"}, "values": {"mean_charges_e": {"Nb": 0.36, "Pt": -1.43}, "charges_of_unlike_sites_e": {"Nb1": 0.26, "Nb2": 0.46}, "mean_basin_volumes_Å3": {"Nb": 16.2, "Pt": 21.4}}, "ground_state": {"method": "r²SCAN", "program": "our DFT code", "energy_above_hull_meV_per_atom": 127, "magnetic_order": "none"}, "run_times": {"this_property": ["Our DFT code, r²SCAN single point with Bader charges (5 atoms, 1,080 k-points): 31 s on 4 vCPUs (AMD EPYC)."]}}